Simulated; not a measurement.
{"formula": "Zn2Fe(PO4)2·4H2O", "space_group": "P2_1/c", "property": "surface energy and band edges", "of": {"face": "(0 0 1)", "termination": "O (out of PO), with O at 0.62 Å, H at 0.98 Å, P (out of PO) at 1.09 Å and H at 1.33 Å beneath it as cut"}, "method": {"name": "r²SCAN+U (U = 2.5 eV on Fe) on a slab", "program": "dft", "known_error": "Magnets with a gap are untested, and on ten faces of other crystals ionisation energies were on average 0.8 eV too low in r²SCAN and 0.4 eV off in HSE06, and up to 1.7 and 1.1 too low. No slab in those tests had a U."}, "notes": ["The slab was started in the crystal's magnetic order, and no other was tried at the face.", "The band edges are the crystal's own, and leave out the face's states in the gap.", "The moments are sizes, for each element's outermost atoms, however deep those lie. Each is within a sphere whose radius is about 0.4 of its atom's shortest bond, so a change in that bond at the face changes the value by that alone.", "The cut isn't flat, but goes round some atoms.", "The cut breaks 3.8 Fe–O (2.15 Å) and 3.8 Zn–O (1.98 Å) bonds per nm², besides 3.8 H···O (1.74 Å) hydrogen bonds, for the two new faces together.", "The slab is bare and stoichiometric. A learned potential (PET-OMat) chose its cut and starting positions, from which r²SCAN+U relaxed it, with its middle held. A reconstruction may have been missed.", "The remaining notes are on the crystal's structure and ground state.", "In our tests on oxides, the gap in r²SCAN with a U missed measured ones by 0.5 eV on average, and was about as often too wide as too narrow.", "r²SCAN+U can choose the wrong magnetic order, or give one to a crystal that really has none."], "caution": "Some of these results are doubtful; see the notes after them.", "values": {"surface_energy_J_per_m2": 0.57, "ionisation_energy_eV": 6.47, "electron_affinity_eV": 3.44, "gap_at_face_eV": 2.71, "filled_surface_states_above_valence_top_eV": 0.32, "tensile_surface_stress_averaged_over_directions_N_per_m": -0.1, "outer_atoms_move_out_from_slab_middle_A": {"O": -0.11}, "moment_within_spheres_of_topmost_atoms_μB": {"Fe": 3.39}, "their_moment_within_spheres_in_the_crystal_μB": {"Fe": 3.53}}, "structure": {"cell": {"a": 10.266, "b": 5.076, "c": 10.583, "beta": 120.8}, "sites": [["Zn", "4e", 0.5019, 0.1868, 0.1469], ["Fe", "2a", 0, 0, 0], ["H", "4e", 0.0481, 0.2077, 0.2986], ["H", "4e", 0.0593, 0.5444, 0.1632], ["H", "4e", 0.169, 0.6053, 0.9827], ["H", "4e", 0.2401, 0.6277, 0.468], ["P", "4e", 0.3105, 0.2077, 0.3106], ["O", "4e", 0.0164, 0.1872, 0.371], ["O", "4e", 0.1422, 0.2358, 0.1907], ["O", "4e", 0.185, 0.7104, 0.5107], ["O", "4e", 0.3378, 0.1328, 0.9459], ["O", "4e", 0.351, 0.5802, 0.8479], ["O", "4e", 0.4145, 0.1609, 0.759]], "relaxed_in": "r²SCAN+U (U = 2.5 eV on Fe)", "starting_structure": "a calculated one from the Materials Project", "slab": {"atoms": 150, "thickness_A": 27.3, "surface_cell": {"a": 5.08, "b": 10.27, "gamma": 90.0}}}, "ground_state": {"method": "r²SCAN+U", "program": "dft", "energy_above_hull_meV_per_atom": 4, "magnetic_order": "ferromagnetic", "kind_of_order_is_decided_in_this_method": false}, "notes_on_the_results": {"notes": ["Relaxing forms new H–O bonds of 1.03 Å.", "A calculation of the band edges in HSE06 failed.", "In the slab's middle, the orbitals that have a U started from the crystal's own filling. Near its faces they went on from a thinner slab's, which had started from that too. The free atoms were slightly shaken. Some or all of the outer Fe ions ended in another filling than the crystal's. The outer ions' other fillings weren't searched, and one may lie lower.", "The remaining notes are on the crystal's structure and ground state.", "The magnetic order is undecided, since the lowest states are too close to rank with confidence."]}, "run_times": {"this_property": ["The learned potential PET-OMat, first guess at the structure, which DFT may not use (50 atoms): 15 s on 4 vCPUs (Intel Xeon).", "The learned potential PET-OMat, screening and relaxations of candidate slabs, 5 runs: from 10 s (at most 96 atoms) to 36 min (at most 200 atoms, 13 faces) on 16 vCPUs, summing to 55 min.", "r²SCAN+U relaxation in a fixed cell, 9 runs (spin-polarised): from 82 s (50 atoms, 24 k-points, 6 steps) to 26 min (300 atoms, 4 k-points, cell with vacuum, 7 steps) on 16 vCPUs, summing to 71 min.", "r²SCAN+U single point, 12 runs (spin-polarised): from 20 s (50 atoms, 24 k-points) to 15 min (300 atoms, 4 k-points, cell with vacuum) on 16 vCPUs (Intel Xeon), summing to 39 min.", "r²SCAN+U single point with band energies, 5 runs (spin-polarised): from 21 s (50 atoms, 16 k-points, bands at 1 k-point) to 20 min (300 atoms, 4 k-points, bands at 14 k-points, cell with vacuum) on 16 vCPUs (Intel Xeon), summing to 36 min.", "HSE06 single point with band energies (50 atoms, 12 k-points, bands at 1 k-point, spin-polarised): 1.9 min on 16 vCPUs (Intel Xeon).", "HSE06 single point, unfinished, 2 runs (100 atoms, 6 k-points, spin-polarised, cell with vacuum): 15 to 20 h each on 16 vCPUs (Intel Xeon).", "HSE06 single point (200 atoms, 3 k-points, spin-polarised, cell with vacuum): 5.7 h on 32 vCPUs (AMD EPYC).", "Together these used 797 vCPU-hours.", "These runs were for 3 cuts of its faces together."]}}